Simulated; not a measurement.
{"step": "MoHCp2* → MoH(Cp)* + (Cp)*", "abbreviations": {"Cp": "cyclopentadienyl, C5H5"}, "face": "Mo(111)", "about": "Part of a network of reactions for the thermal atomic layer deposition of Mo on itself. The slab was cut from the crystal at rev-vdW-DF2's lattice (a = 3.149 Å), and is 9.7 Å thick, with its lowest 50% of atoms held. In rev-vdW-DF2 its surface energy is 8% above that of the lowest face that was tried, (110). In rev-vdW-DF2's tests of this slab with Cl, CO and an adatom, a finer k-mesh than the energies' moved an energy of adsorption by up to 0.03 eV (1.5%), a wider cell (where the site was the same) by 0.010 eV (0.6%), and more held layers by 0.06 eV (3.7%), where the percentages are of those energies' mean size.", "method": "Plane-wave PAW DFT in our DFT code. rev-vdW-DF2 made the structures and vibrations, from starts that learned potentials proposed, and r²SCAN+rVV10, optB88-vdW and RPBE are single points on those structures. optB88-vdW is close kin to rev-vdW-DF2, so their agreement shows little, and RPBE has no dispersion, so it binds large fragments too weakly. A star marks what is adsorbed. Each fragment is alone in its cell on a clean face, where a film that grows is crowded and rough. Energies are electronic, with no zero-point energy unless they say so. The slab is Mo108, with its lowest 54 atoms held, in a cell of 1.55 nm² by 27.5 Å, with a dipole correction. Its k-mesh is 2×2 shifted for structures and 2×2 shifted for energies, which are extrapolated from a Gaussian smearing of 0.2 eV. Each energy had a search for lower electronic states. rev-vdW-DF2's also tested for a magnet, and the other methods have spin only where it found one. Wavenumbers are with the slab held still, so by the reduced mass the stretch of a bond to one of its atoms is too low, by up to about half where that atom is much the lighter. Reactants and products are each at their lowest found, and apart, from runs that aren't among those timed here. Atoms count as bonded within 1.22 times the sum of their covalent radii plus 0.1 Å, and hollows of different stacking aren't told apart.", "search": "The learned potential PET-MAD began 32 scans, and refined the lowest, which it also tried at 24 other places. Another learned potential climbed from 32 copies of the lowest tops. A second search began from a low pose of MoHCp2* that DFT had relaxed. DFT tried 2 of the lowest paths, and a lower one may exist. Moves between sites and conformers are taken to be faster than the step. One calculator jumped between all these structures, which is the likely cause of any warning on its trajectory's energy.", "known_errors": ["Against 15 barriers of small molecules on Ru, Rh, Ir and NiAl, derived from measurements (three are those of functionals that match molecular beams, one of them RPBE), the mean absolute error was 0.41 eV (46% of the mean size) in rev-vdW-DF2, 0.50 (55%) in r²SCAN+rVV10, 0.35 (39%) in optB88-vdW and 0.16 (18%) in RPBE. On average rev-vdW-DF2 put the 7 from the gas 0.56 eV (77%) too low, the 5 splittings on the surface 0.29 eV (31%) too low and the 3 recombinations 0.28 eV (22%) too high. In rev-vdW-DF2, 29 differences between them of over 0.2 eV (0.87 on average) were 58% off, and 86% had the right sign. So rev-vdW-DF2 missed our pass mark (0.2 eV and 25%, with differences under 50% off and 85% right in sign). RPBE met it. Trends between faces are barely tested. No measured case had a halogen, a precursor or a large ligand, or was on Mo or a silicide.", "In all 26 whole reactions that were checked against tabulated enthalpies (of metal halides, carbonyls and RuO₄), all four methods put the way from the gaseous precursor to the film too far uphill, by a mean 1.6 to 1.9 eV a molecule (47% to 57% of the mean size). Their spread doesn't show this error, and how it's shared among the steps is unknown.", "A random 162 steps were searched again on PET-MAD alone, about three times as hard and from another seed. In rev-vdW-DF2 its top was over 0.1 eV lower (about 14% of a typical barrier) in 24, and that much higher in 11. Only 10 of the lower ones were converged saddles that lead to the products, and those were at most 0.5 eV lower.", "As a test of the program alone, VASP made r²SCAN+rVV10 single points on the same structures for 1099 steps of smaller fragments without spin. Its barriers differed from our DFT code's by a mean 0.004 eV (0.6% of their mean size), and by at most 0.03."], "outcome": "The top is a saddle that was converged on DFT's forces, with a negative curvature along its mode. DFT relaxations from its two sides gave the structures before and after it. Those could stop at 0.05 eV/Å, so either may be a shelf and no true minimum.", "top_above_the_reactants_eV": {"rev-vdW-DF2": 0.34, "r²SCAN+rVV10": 0.35, "optB88-vdW": 0.38, "RPBE": 0.42, "range": "0.08 eV, 21% of their mean size (0.04 eV without RPBE)"}, "reaction_energy_eV": {"rev-vdW-DF2": -0.66, "r²SCAN+rVV10": -0.64, "optB88-vdW": -0.66, "RPBE": -1.05, "range": "0.41 eV, 54% of their mean size (0.02 eV without RPBE)", "signs": "agree"}, "rates": {"about": "By transition-state theory, at kT/h over the highest in free energy of the top and the two sides, with no tunnelling, diffusion or count of equivalent paths. Where two fragments meet, a constant is per site, and is to be multiplied by both coverages. The adsorbate's atoms vibrate harmonically on a rigid slab, with imaginary modes and those under 50 cm⁻¹ raised to that, which understates the entropy of what is loosely bound.", "°C": [200, 300, 400], "forward": {"rev-vdW-DF2_zero_point_change_to_the_top_eV": -0.09, "rev-vdW-DF2_prefactor_over_the_top_at_300_°C_per_s": "5.1e+12", "log10_rate_constant_per_s": {"rev-vdW-DF2": [10.1, 10.5, 10.9], "r²SCAN+rVV10": [9.9, 10.4, 10.8], "optB88-vdW": [9.7, 10.2, 10.6], "RPBE": [9.2, 9.9, 10.3], "range": [0.9, 0.6, 0.6], "range_without_RPBE": [0.4, 0.3, 0.3]}}, "backward": {"rev-vdW-DF2_zero_point_change_to_the_top_eV": -0.14, "rev-vdW-DF2_prefactor_over_the_top_at_300_°C_per_s": "1.3e+12", "log10_rate_constant_per_s": {"rev-vdW-DF2": [2.9, 4.6, 5.7], "r²SCAN+rVV10": [3.0, 4.6, 5.8], "optB88-vdW": [2.5, 4.3, 5.5], "RPBE": [-2.1, 0.4, 2.2], "range": [5.1, 4.2, 3.6], "range_without_RPBE": [0.5, 0.3, 0.3]}}}, "in_rev-vdW-DF2": {"apart": {"MoHCp2*": "Mo to 7 Mo; C to 1 Mo (×10); H to 1 Mo", "MoH(Cp)*": "Mo to 7 Mo; H to 2 Mo", "(Cp)*": "C to 1 Mo (×5)"}, "along_the_path": {"before": {"eV_against_the_top_on_the_structures_mesh": -0.34, "parting_Mo1–C4_Å": 2.6, "bonded": "Mo to 7 Mo; C to 1 Mo (×10); H to 1 Mo"}, "top": {"eV_against_the_top_on_the_structures_mesh": 0.0, "parting_Mo1–C4_Å": 3.08, "bonded": "Mo to 7 Mo; C to 1 Mo (×8); C to 2 Mo (×2); H to 1 Mo"}, "after": {"eV_against_the_top_on_the_structures_mesh": -0.27, "parting_Mo1–C4_Å": 3.5, "bonded": "Mo to 7 Mo; C to 1 Mo (×8); C to 2 Mo (×2); H to 1 Mo (×2)"}}, "at_the_top": {"bonds_to_the_slab_Å": {"Mo1–Mo(s)": [2.44, 2.63, 2.65, 2.74, 2.97, 3.05, 3.13], "C2–Mo(s)": [2.36], "C4–Mo(s)": [2.31], "C6–Mo(s)": [2.35], "C8–Mo(s)": [2.51, 2.58], "C10–Mo(s)": [2.54, 2.58], "C12–Mo(s)": [2.4], "C14–Mo(s)": [2.42], "C16–Mo(s)": [2.41], "C18–Mo(s)": [2.34], "C20–Mo(s)": [2.34], "H22–Mo(s)": [1.95]}, "own_bonds_Å": {"C2–C4": 1.43, "C4–C6": 1.43, "C6–C8": 1.46, "C2–C10": 1.45, "C8–C10": 1.46, "C12–C14": 1.43, "C14–C16": 1.42, "Mo1–C18": 2.55, "C16–C18": 1.44, "C12–C20": 1.42, "C18–C20": 1.44, "Mo1–H22": 1.88}, "bader_charge_e": -1.43, "bader_charges_e": {"Mo1": 0.29, "C2": -0.14, "C4": -0.15, "C6": -0.13, "C8": -0.22, "C10": -0.2, "C12": -0.15, "C14": -0.11, "C16": -0.13, "C18": -0.24, "C20": -0.12}, "work_function_eV": {"clean": 4.27, "with_it": 3.75}, "d_band_centre_of_the_bonded_atoms_when_clean_eV": -0.18, "largest_move_of_a_slab_atom_Å": 0.37, "wavenumbers_cm-1": "105i 23 53 87 114 135 144 157 197 210 241 258 280 301 312 348 526 540 561 563 676 713 724 736 745 755 769 778 788 804 837 841 849 861 885 961 970 981 1004 1013 1026 1039 1044 1064 1092 1158 1223 1239 1291 1310 1325 1346 1348 1353 1388 1395 2670 2791 2946 3072 3084 3114 3129 3133 3140 3149", "structure_Å": "Mo1 0.00 0.00 0.89; C2 -2.28 2.69 2.22; H3 -1.54 3.45 2.47; C4 -2.23 1.30 2.57; H5 -1.46 0.81 3.17; C6 -3.45 0.70 2.12; H7 -3.75 -0.33 2.29; C8 -4.34 1.74 1.63; H9 -5.43 1.68 1.86; C10 -3.59 2.99 1.69; H11 -4.06 3.98 1.89; C12 3.79 1.82 2.20; H13 4.85 2.04 2.11; C14 2.75 2.80 2.28; H15 2.87 3.87 2.18; C16 1.53 2.13 2.52; H17 0.57 2.61 2.70; C18 1.80 0.72 2.55; H19 1.12 -0.08 2.92; C20 3.21 0.53 2.36; H21 3.74 -0.42 2.40; H22 -0.28 -1.61 1.81; Mo(s) 0.09 0.12 -1.54; Mo(s) 2.33 -1.20 -0.67; Mo(s) 0.09 2.71 -0.68; Mo(s) -2.18 -1.22 -0.71; Mo(s) 0.10 -2.51 0.12; Mo(s) -2.18 1.37 0.26; Mo(s) 2.31 1.38 0.37; Mo(s) -4.37 2.67 -0.70"}}, "notes": ["Whatever has over nine atoms other than H is in a wider cell than the rest. Each energy is taken against its own cell's clean slab."], "doubts": ["Some of these results are doubtful; see the notes after them."], "notes_on_the_results": {"doubts": ["MoHCp2* has a ring that lies on the slab, and holds its Mo by only one carbon, so it's well on the way to splitting."]}, "run_times": ["a search for a fragment's poses with the learned potential PET-MAD (130 atoms): 1,346 s on 16 vCPUs (AMD EPYC).", "a search for a step's saddles with the learned potential PET-MAD, 2 runs (130 atoms): 1,964 to 1,975 s each on 16 vCPUs (AMD EPYC).", "rev-vdW-DF2 search for a saddle and its ends in our DFT code, with the learned potential PET-MAD choosing the steps, 3 runs (130 atoms): 1,800 to 4,378 s each on 16 vCPUs (AMD EPYC, Intel Xeon).", "rev-vdW-DF2 relaxation of a slab in our DFT code (108 atoms): 110 s on 16 vCPUs (AMD EPYC).", "rev-vdW-DF2 single point on a slab in our DFT code, with a search for lower electronic states, 3 runs (108 to 130 atoms): 54 to 739 s each on 16 vCPUs (AMD EPYC).", "r²SCAN+rVV10 single point on a slab in our DFT code, with a search for lower electronic states, 2 runs (108 to 130 atoms): 330 to 357 s each on 16 vCPUs (AMD EPYC, Intel Xeon).", "optB88-vdW single point on a slab in our DFT code, with a search for lower electronic states, 2 runs (108 to 130 atoms): 64 to 101 s each on 16 vCPUs (AMD EPYC).", "RPBE single point on a slab in our DFT code, with a search for lower electronic states, 2 runs (108 to 130 atoms): 70 to 84 s each on 16 vCPUs (AMD EPYC).", "searches for saddles and their ends with a learned potential, and not DFT (130 atoms): 44 s on one shared H100.", "rev-vdW-DF2 force constants of an adsorbate by finite differences in our DFT code, 4 runs (130 atoms): 1,507 to 4,050 s each on 16 vCPUs (AMD EPYC, Intel Xeon)."]}